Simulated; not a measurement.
{"step": "SiCl* → Cl* + Si*", "face": "IrSi(011)", "about": "Part of a network of reactions for the thermal atomic layer deposition of IrSi on itself. The slab was cut from the crystal at rev-vdW-DF2's lattice (a = 5.556, b = 3.295, c = 6.265 Å), and is 7.4 Å thick, with its lowest 50% of atoms held and Si outermost. In rev-vdW-DF2 it had the lowest surface energy, by only 1 to 3%, of 38 endings of 9 low-index faces that aren't polar, each in its smallest cell, at chemical potentials midway between those of the film's equilibria with its two neighbouring solids. In rev-vdW-DF2's tests of this slab with Cl, CO and an adatom, a finer k-mesh than the energies' moved an energy of adsorption by up to 0.03 eV (1.6%), and more held layers by 0.07 eV (4.1%), where the percentages are of those energies' mean size.", "method": "Plane-wave PAW DFT in our DFT code. rev-vdW-DF2 made the structures and vibrations, from starts that learned potentials proposed, and r²SCAN+rVV10, optB88-vdW and RPBE are single points on those structures. optB88-vdW is close kin to rev-vdW-DF2, so their agreement shows little, and RPBE has no dispersion, so it binds large fragments too weakly. A star marks what is adsorbed. Each fragment is alone in its cell on a clean face, where a film that grows is crowded and rough. Energies are electronic, with no zero-point energy unless they say so. The slab is Ir48Si48, with its lowest 48 atoms held, in a cell of 1.57 nm² by 25 Å, with a dipole correction. Its k-mesh is 2×2 shifted for structures and 2×2 shifted for energies, which are extrapolated from a Gaussian smearing of 0.2 eV. Each energy had a search for lower electronic states. rev-vdW-DF2's also tested for a magnet, and the other methods have spin only where it found one. Wavenumbers are with the slab held still, so by the reduced mass the stretch of a bond to one of its atoms is too low, by up to about half where that atom is much the lighter. Reactants and products are each at their lowest found, and apart, from runs that aren't among those timed here. Atoms count as bonded within 1.22 times the sum of their covalent radii plus 0.1 Å, and hollows of different stacking aren't told apart.", "search": "The learned potential PET-MAD began 18 scans and 40 guesses with the bonds half made, and refined the lowest, which it also tried at 24 other places. Another learned potential climbed from 32 copies of the lowest tops. DFT tried 3 of the lowest paths, and a lower one may exist. Moves between sites and conformers are taken to be faster than the step. One calculator jumped between all these structures, which is the likely cause of any warning on its trajectory's energy.", "known_errors": ["Against 15 barriers of small molecules on Ru, Rh, Ir and NiAl, derived from measurements (three are those of functionals that match molecular beams, one of them RPBE), the mean absolute error was 0.41 eV (46% of the mean size) in rev-vdW-DF2, 0.50 (55%) in r²SCAN+rVV10, 0.35 (39%) in optB88-vdW and 0.16 (18%) in RPBE. On average rev-vdW-DF2 put the 7 from the gas 0.56 eV (77%) too low, the 5 splittings on the surface 0.29 eV (31%) too low and the 3 recombinations 0.28 eV (22%) too high. In rev-vdW-DF2, 29 differences between them of over 0.2 eV (0.87 on average) were 58% off, and 86% had the right sign. So rev-vdW-DF2 missed our pass mark (0.2 eV and 25%, with differences under 50% off and 85% right in sign). RPBE met it. Trends between faces are barely tested. No measured case had a halogen, a precursor or a large ligand, or was on Mo or a silicide.", "A random 162 steps were searched again on PET-MAD alone, about three times as hard and from another seed. In rev-vdW-DF2 its top was over 0.1 eV lower (about 14% of a typical barrier) in 24, and that much higher in 11. Only 10 of the lower ones were converged saddles that lead to the products, and those were at most 0.5 eV lower.", "As a test of the program alone, VASP made r²SCAN+rVV10 single points on the same structures for 1099 steps of smaller fragments without spin. Its barriers differed from our DFT code's by a mean 0.004 eV (0.6% of their mean size), and by at most 0.03."], "outcome": "The top is a saddle that was converged on DFT's forces, with a negative curvature along its mode. DFT relaxations from its two sides gave the structures before and after it. Those could stop at 0.05 eV/Å, so either may be a shelf and no true minimum. The saddle's mode hardly changes the reacting Si–Cl distance, so it's mainly another motion, such as a turn, a slide or an approach to the slab.", "top_above_the_reactants_eV": {"rev-vdW-DF2": 0.41, "r²SCAN+rVV10": 0.5, "optB88-vdW": 0.36, "RPBE": 0.58, "range": "0.22 eV, 48% of their mean size (0.14 eV without RPBE)"}, "reaction_energy_eV": {"rev-vdW-DF2": -0.21, "r²SCAN+rVV10": -0.24, "optB88-vdW": -0.2, "RPBE": -0.13, "range": "0.11 eV, 56% of their mean size (0.04 eV without RPBE)", "signs": "agree"}, "rates": {"about": "By transition-state theory, at kT/h over the highest in free energy of the top and the two sides, with no tunnelling, diffusion or count of equivalent paths. Where two fragments meet, a constant is per site, and is to be multiplied by both coverages. The adsorbate's atoms vibrate harmonically on a rigid slab, with imaginary modes and those under 50 cm⁻¹ raised to that, which understates the entropy of what is loosely bound.", "°C": [200, 300, 400], "forward": {"rev-vdW-DF2_zero_point_change_to_the_top_eV": -0.01, "rev-vdW-DF2_prefactor_over_the_top_at_300_°C_per_s": "3.2e+12", "log10_rate_constant_per_s": {"rev-vdW-DF2": [8.2, 9.0, 9.5], "r²SCAN+rVV10": [7.3, 8.2, 8.9], "optB88-vdW": [8.8, 9.5, 9.9], "RPBE": [6.4, 7.5, 8.2], "range": [2.4, 2.0, 1.7], "range_without_RPBE": [1.5, 1.3, 1.0]}}, "backward": {"rev-vdW-DF2_zero_point_change_to_the_top_eV": 0.0, "rev-vdW-DF2_prefactor_over_the_top_at_300_°C_per_s": "3.2e+12", "log10_rate_constant_per_s": {"rev-vdW-DF2": [5.9, 7.0, 7.8], "r²SCAN+rVV10": [4.6, 6.0, 7.0], "optB88-vdW": [6.6, 7.6, 8.4], "RPBE": [4.9, 6.3, 7.2], "range": [2.0, 1.6, 1.4], "range_without_RPBE": [2.0, 1.6, 1.4]}}}, "in_rev-vdW-DF2": {"apart": {"SiCl*": "Si to 3 Ir and 2 Si", "Cl*": "Cl to 1 Si", "Si*": "Si to 3 Ir and 2 Si"}, "along_the_path": {"before": {"eV_against_the_top_on_the_structures_mesh": -0.01, "parting_Si1–Cl2_Å": 2.08, "bonded": "Si to 2 Ir"}, "top": {"eV_against_the_top_on_the_structures_mesh": 0.0, "parting_Si1–Cl2_Å": 2.14, "bonded": "Si to 2 Ir"}, "after": {"eV_against_the_top_on_the_structures_mesh": -0.39, "parting_Si1–Cl2_Å": 3.12, "bonded": "Si to 2 Ir; Cl to 1 Si"}}, "at_the_top": {"bonds_to_the_slab_Å": {"Si1–Ir(s)": [2.32, 2.34]}, "own_bonds_Å": {"Si1–Cl2": 2.14}, "bader_charge_e": 0.62, "bader_charges_e": {"Si1": 1.33, "Cl2": -0.71}, "work_function_eV": {"clean": 4.95, "with_it": 4.97}, "d_band_centre_of_the_bonded_atoms_when_clean_eV": -2.11, "largest_move_of_a_slab_atom_Å": 0.3, "wavenumbers_cm-1": "19i 52 104 221 275 473", "structure_Å": "Si1 0.00 0.00 1.39; Cl2 -0.17 -1.67 2.71; Ir(s) 1.27 -0.24 -0.53; Ir(s) -1.34 0.81 -0.34"}}, "run_times": ["a search for a fragment's poses with the learned potential PET-MAD (98 atoms): 143 s on 16 vCPUs (Intel Xeon).", "a search for a step's saddles with the learned potential PET-MAD (98 atoms): 1,317 s on 16 vCPUs (Intel Xeon).", "rev-vdW-DF2 search for a saddle and its ends in our DFT code, with the learned potential PET-MAD choosing the steps (98 atoms): 1,972 s on 16 vCPUs (Intel Xeon).", "rev-vdW-DF2 relaxation of a slab in our DFT code (96 atoms): 55 s on 16 vCPUs (AMD EPYC).", "rev-vdW-DF2 single point on a slab in our DFT code, with a search for lower electronic states, 3 runs (96 to 98 atoms): 29 to 301 s each on 16 vCPUs (AMD EPYC).", "r²SCAN+rVV10 single point on a slab in our DFT code, with a search for lower electronic states, 2 runs (96 to 98 atoms): 116 to 136 s each on 16 vCPUs (AMD EPYC).", "optB88-vdW single point on a slab in our DFT code, with a search for lower electronic states, 2 runs (96 to 98 atoms): 31 to 45 s each on 16 vCPUs (AMD EPYC).", "RPBE single point on a slab in our DFT code, with a search for lower electronic states, 2 runs (96 to 98 atoms): 21 to 52 s each on 16 vCPUs (AMD EPYC, Intel Xeon).", "searches for saddles and their ends with a learned potential, and not DFT (98 atoms): 7 s on one shared H100.", "rev-vdW-DF2 force constants of an adsorbate by finite differences in our DFT code (98 atoms): 246 s on 16 vCPUs (AMD EPYC)."]}